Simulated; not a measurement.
{"formula": "K3Sc3ZrS8", "space_group": "R-3m", "property": "electric field gradients and quadrupole couplings", "method": {"name": "r²SCAN", "program": "dft", "known_error": "In our tests on 74 crystals, 83 quadrupole couplings of various elements lay typically 10% from the measured ones, and within 25% four times in five, though small ones can be far off."}, "notes": ["The gradients are for atoms at rest. Vzz is the tensor's principal value of largest size. A coupling is the size of eQVzz/h, for the isotope's tabulated quadrupole moment Q (Stone, IAEA, INDC(NDS)-0833, 2021). A site's number counts its element's sites in the structure's order.", "The remaining notes are on the crystal's structure and ground state.", "The gap in r²SCAN is typically 20 to 30% too narrow, by our tests."], "caution": "Some of these results are doubtful; see the notes after them.", "values": {"sites": {"K": {"Vzz_1e21_V_per_m2": -2.54, "asymmetry": 0.51, "isotope": "39K", "quadrupole_coupling_size_MHz": 3.7, "highest_NQR_line_MHz": 1.93}, "Sc": {"Vzz_1e21_V_per_m2": -0.4, "asymmetry": 0.6, "Vzz_axis": "at 15° to its shortest bond (to S)", "isotope": "45Sc", "quadrupole_coupling_size_MHz": 2.12, "highest_NQR_line_MHz": 0.438}, "Zr": {"Vzz_1e21_V_per_m2": 1.22, "asymmetry": 0.0, "isotope": "91Zr", "quadrupole_coupling_size_MHz": 5.18, "highest_NQR_line_MHz": 1.55}, "S1": {"Vzz_1e21_V_per_m2": 0.048, "asymmetry": 0.0, "isotope": "33S", "quadrupole_coupling_size_MHz": 0.081, "highest_NQR_line_MHz": 0.04}, "S2": {"Vzz_1e21_V_per_m2": -0.54, "asymmetry": 0.99, "isotope": "33S", "quadrupole_coupling_size_MHz": 0.904, "highest_NQR_line_MHz": 0.521}}}, "structure": {"cell": {"a": 7.545, "c": 22.212}, "sites": [["K", "9d", 0.5, 0, 0.5], ["Sc", "9e", 0.5, 0, 0], ["Zr", "3a", 0, 0, 0], ["S", "6c", 0, 0, 0.2697], ["S", "18h", 0.1657, 0.8343, 0.0637]], "relaxed_in": "r²SCAN", "starting_structure": "a calculated one from the Alexandria database"}, "ground_state": {"method": "r²SCAN", "program": "dft", "energy_above_hull_meV_per_atom": 1, "magnetic_order": "none"}, "notes_on_the_results": {"notes": ["Where the asymmetry is near 1, Vzz's sign and axis say little."]}, "run_times": {"this_property": ["r²SCAN single point with electric field gradients (15 atoms, 100 k-points): 12 s on 4 vCPUs (AMD EPYC)."]}}